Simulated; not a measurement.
{"property": "how strain changes a hop's barrier", "host": "hexagonal La2O3", "formula": "La2O3", "defect": "an interstitial Ag", "symbol": "Ag_i", "method": "Plane-wave PAW DFT, in a supercell of 120 sites with one k-point away from Γ, Gaussian smearing of 0.01 eV and no symmetry, at 0 K and without vibrations, dispersion or spin–orbit coupling. The starts are the lowest form and the highest saddle of the lowest path for long-range travel that a search with elastic bands had found in r²SCAN, without strain and with an older build. r²SCAN relaxed the atoms to 0.005 eV/Å without strain, and to 0.01 at each strain of the series. The saddle, to twice those forces, came from a minimum-mode search that tested its curvature and order once but not its ends, and was mostly followed by relaxations across that mode and our own Newton steps along it. HSE06 and PBEsol each moved the atoms again, without strain. Each method has its own lattice and elastic constants, and its cutoff's middle is 570 eV in r²SCAN, 510 eV in HSE06 and 510 eV in PBEsol. Each relaxed cell was searched for lower electronic states. A strained one starts from the unstrained structure and magnetic order, so another form may come lower under strain. Dipoles come from the stress less the perfect supercell's, averaged over the defect's own symmetry. Charged formation energies have Kumagai and Oba's correction, with r²SCAN's static permittivity and its slope in the strain. Their dipoles take the band edge's own slope, in place of the program's estimated offset. A barrier is a plain difference of energies.", "known_error": "This kind missed its check against measurements. The main methods missed five measured migration volumes, all small, by 93% of their mean size on average. Only one was in a host with a gap, germanium, where r²SCAN has the right sign but over twice the size. No saddle's anisotropy was checked. A migration volume can depend on the supercell's size, mostly in oxides and Ge. In r²SCAN a larger supercell changed 13 of 77 migration volumes by over 10% and 0.5 Å³, with a median of 19% among those. Ten of them were among the 32 in oxides, and two among the five in Ge.", "definitions": "Strain and stress are positive in tension. The conventional cell's a lies along x and its b in the plane of x and y, and tensors are listed as xx, yy, zz, yz, xz and xy. The elastic dipole is minus the formation energy's slope in the strain, with the atoms' chemical potentials fixed. The relaxation volume is that energy's slope in the pressure, where 1 Å³ is 6.24 meV/GPa. It's the crystal's change of volume at a fixed number of sites. An atom's listed neighbours are only its nearest, and may leave out bonds that are over about a tenth longer. A charged defect's values depend on where its electrons go, and have the Fermi level tied to the valence band's top unless they name the conduction band. Where a strain splits either edge, dipoles and slopes take its mean. In this host two valleys of the valence band's top are nearly level, so its slope is a blend of theirs. The barrier is the saddle's energy over the lowest form's, which needn't lie beside it, and leaves out the defect's formation. The migration dipole is the saddle's less the mean over the lowest form's orientations, and a positive migration volume means that pressure raises the barrier. Under biaxial strain the crystal is a film on the named plane with a free face, and under uniaxial stress a bar along the named direction with free sides, both by linear elasticity. Slopes are for the printed orientation under each equivalent plane or direction. The series takes at each sign the one that lowers the energy most, as if the defect could turn, and does so for the form and the saddle separately, so it gives the easiest copy of this hop, which needn't be enough for long-range travel. The barrier's slopes hold only while a strain splits the lowest form's orientations by less than kT.", "notes": ["This charge needn't be the stable one at a given Fermi level.", "Without strain, one such path runs only within one plane, or any equivalent one, and the search found none as low that spreads further."], "host_crystal": {"space_group": "P-3m1", "a_b_c_Å": {"r²SCAN": [3.935, 3.935, 6.127], "HSE06": [3.919, 3.919, 6.139], "PBEsol": [3.906, 3.906, 6.041]}, "volume_per_atom_Å3": {"r²SCAN": 16.43, "HSE06": 16.33, "PBEsol": 15.97}, "bulk_modulus_GPa": {"r²SCAN": 116, "HSE06": 117, "PBEsol": 117}, "elastic_constants_in_r²SCAN_GPa": {"C11": 212, "C12": 127, "C13": 85, "C14": 31, "C24": -31, "C33": 134, "C44": 64, "C56": 31, "C66": 43}, "band_gap_eV": {"r²SCAN": 4.23, "HSE06": 5.28, "PBEsol": 3.77}, "gap_under_pressure_meV_per_GPa": {"r²SCAN": 1.8, "HSE06": 5.2, "PBEsol": 2.1}}, "lowest_form": {"charge": 1, "net_spin_μB": 0, "structure_in_r²SCAN": {"point_group_within_0.1_Å": "-3m", "in_words": "One Ag lies between the sites, with 6 O at 2.43 to 2.44 Å and 6 La at 2.92 Å.", "nearest_atoms_Å": ["Ag 0.00 0.00 0.00", "O 0.00 -2.25 -0.92", "O 0.00 2.25 0.92", "O 1.95 -1.12 0.94", "O 1.95 1.12 -0.94", "O -1.95 -1.12 0.94", "O -1.95 1.12 -0.94", "La -2.08 1.21 1.66", "La 2.08 -1.21 -1.66", "La 0.00 2.40 -1.66", "La -2.08 -1.21 -1.66", "La 2.08 1.21 1.66", "La 0.00 -2.40 1.66"]}, "Bader_charges_and_volumes_in_r²SCAN": "Ag +0.53 e and 13.9 Å³; the perfect host's La +2.09 e and 18.8 Å³; the perfect host's O -1.39 e and 14.8 Å³", "elastic_dipole_eV": {"r²SCAN": [8.1, 8.1, 9.3, 0.0, 0.0, 0.0], "HSE06": [8.9, 8.9, 9.5, 0.0, 0.0, 0.0], "PBEsol": [9.3, 9.3, 8.0, 0.0, 0.0, 0.0]}, "relaxation_volume_Å3": {"r²SCAN": 12.3, "HSE06": 12.6, "PBEsol": 11.6}, "relaxation_volume_with_the_Fermi_level_at_the_conduction_band_Å3": {"r²SCAN": 12.6, "HSE06": 13.5, "PBEsol": 11.9}}, "saddle": {"charge": 1, "net_spin_μB": 0, "structure_in_r²SCAN": {"point_group_within_0.1_Å": "2/m", "in_words": "One Ag lies between the sites, with 2 O at 2.05 Å and 2 La at 2.73 Å. One O has 1 Ag at 2.05 Å, 2 La at 2.39 Å, 1 La at 2.54 Å and 1 La at 2.76 Å, and lies 0.88 Å from a site of O, which in the perfect crystal has 4 neighbours at a mean 2.39 Å. The host's other largest moves are O by 0.88 Å, La by 0.82 Å, La by 0.82 Å and O by 0.36 Å.", "nearest_atoms_Å": ["O 0.00 -0.52 0.88", "Ag 0.00 0.52 -0.88", "O 0.00 1.55 -2.65", "La 2.00 -1.81 0.68", "La -2.00 -1.81 0.68", "La 0.00 1.96 1.43", "La 0.00 -0.93 -3.19", "La 0.00 -0.66 3.64", "O 2.23 0.71 2.33"]}, "Bader_charges_and_volumes_in_r²SCAN": "Ag +0.47 e and 19.1 Å³; O -1.28 e and 12.4 Å³", "elastic_dipole_eV": {"r²SCAN": [12.3, 15.6, 24.9, 6.1, 0.0, 0.0], "HSE06": [13.4, 16.7, 24.7, 6.2, 0.0, 0.0], "PBEsol": [13.4, 16.9, 23.9, 6.3, 0.0, 0.0]}, "relaxation_volume_Å3": {"r²SCAN": 28.9, "HSE06": 28.7, "PBEsol": 28.6}, "relaxation_volume_with_the_Fermi_level_at_the_conduction_band_Å3": {"r²SCAN": 29.2, "HSE06": 29.6, "PBEsol": 28.9}}, "hop": {"largest_moves_between_its_ends": "Ag by (-3.9, 0.0, 0.0) Å", "barrier_eV": {"r²SCAN": 0.85, "HSE06": 0.72, "PBEsol": 0.89}, "migration_dipole_eV": {"r²SCAN": [4.1, 7.5, 15.6, 6.1, 0.0, 0.0], "HSE06": [4.5, 7.9, 15.3, 6.2, 0.0, 0.0], "PBEsol": [4.1, 7.6, 16.0, 6.3, 0.0, 0.0]}, "migration_volume_Å3": {"r²SCAN": 16.6, "HSE06": 16.1, "PBEsol": 17.0}, "slopes_of_the_barrier": {"meV_per_%_of_biaxial_strain": {"(0 0 1)": {"r²SCAN": 82, "HSE06": 61, "PBEsol": 90}}, "meV_per_%_of_strain_under_uniaxial_stress": {"[1 0 0]": {"r²SCAN": 92, "HSE06": 96, "PBEsol": 93}, "[1 1 0], [0 1 0]": {"r²SCAN": -22, "HSE06": -32, "PBEsol": -20}}}, "classical_rates_with_an_assumed_prefactor_of_1e13_per_s": {"at_400_°C": {"log10_of_hops_per_s": {"r²SCAN": 6.6, "HSE06": 7.6, "PBEsol": 6.3}, "factor_at_1_GPa_of_pressure": {"r²SCAN": 0.17, "HSE06": 0.18, "PBEsol": 0.16}, "range_of_the_methods_in_decades": 1.3}}}, "agreement_of_the_methods": "Each of the defect's volumes and slopes has 3 methods. Of the 8 that aren't close to zero, they agree on every sign, and their range is a median 7% of the largest size.", "series_in_r²SCAN": {"hydrostatic_pressure": {"volume_change_%": [-1.5, 0.0, 1.5], "pressure_GPa": [1.79, 0.0, -1.68], "lowest_form": {"mean_distance_from_Ag_to_its_6_nearest_O_Å": [2.431, 2.437, 2.444]}, "saddle": {"mean_distance_from_Ag_to_its_2_nearest_O_Å": [2.039, 2.048, 2.057]}, "barrier_eV": [1.039, 0.852, 0.678]}, "biaxial_strain_on_(0 0 1)": {"strain_%": [-2.0, -1.0, 0.0, 1.0, 2.0], "stress_GPa": [-5.02, -2.41, 0.0, 2.2, 4.2], "volume_change_per_unit_strain": 0.73, "lowest_form": {"mean_distance_from_Ag_to_its_6_nearest_O_Å": [2.399, 2.417, 2.437, 2.458, 2.479]}, "saddle": {"mean_distance_from_Ag_to_its_2_nearest_O_Å": [2.054, 2.051, 2.048, 2.046, 2.043]}, "barrier_eV": [0.652, 0.76, 0.852, 0.923, 0.964]}, "uniaxial_stress_along_[1 0 0]_unless_another_is_named": {"strain_%": [-1.0, 0.0, 1.0], "stress_GPa": [-0.89, 0.0, 0.87], "volume_change_per_unit_strain": 0.14, "lowest_form": {"mean_distance_from_Ag_to_its_6_nearest_O_Å": [2.434, 2.437, 2.441]}, "saddle": {"direction": ["[1 0 0]", null, "[1 1 0]"], "mean_distance_from_Ag_to_its_2_nearest_O_Å": [2.048, 2.048, 2.048]}, "barrier_eV": [0.76, 0.852, 0.817]}}, "run_times": ["r²SCAN relaxation and search for lower states of the perfect supercell, in the DFT code (120 atoms): 177 s on 8 vCPUs (AMD EPYC).", "r²SCAN relaxation and search for lower states, in the DFT code (121 atoms): 891 s on 8 vCPUs (Intel Xeon).", "r²SCAN relaxations and searches for lower states under strain of the perfect supercell, in the DFT code, 4 runs (120 atoms): 315 to 698 s each on 8 vCPUs (AMD EPYC).", "r²SCAN relaxations and searches for lower states under strain, in the DFT code (121 atoms): 5,489 s on 8 vCPUs (Intel Xeon).", "r²SCAN saddle search and search for lower states, in the DFT code (121 atoms): 779 s on 8 vCPUs (AMD EPYC).", "r²SCAN saddle searches and searches for lower states under strain, in the DFT code (121 atoms): 1,964 s on 8 vCPUs (AMD EPYC).", "HSE06 relaxation and search for lower states of the perfect supercell, in the DFT code (120 atoms): 48 s on one H200.", "HSE06 relaxation and search for lower states, in the DFT code (121 atoms): 1,079 s on 16 vCPUs (Intel Xeon).", "HSE06 saddle search and search for lower states, in the DFT code (121 atoms): 876 s on 16 vCPUs (Intel Xeon).", "PBEsol relaxation and search for lower states of the perfect supercell, in the DFT code (120 atoms): 154 s on 8 vCPUs (AMD EPYC).", "PBEsol relaxation and search for lower states, in the DFT code (121 atoms): 164 s on 8 vCPUs (AMD EPYC).", "PBEsol saddle search and search for lower states, in the DFT code (121 atoms): 153 s on 8 vCPUs (AMD EPYC)."]}